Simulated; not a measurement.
{"formula": "Y6ZnSe4", "space_group": "Cmcm", "property": "electric field gradients and quadrupole couplings", "method": {"name": "r²SCAN+rVV10", "program": "dft", "known_error": "In our tests on 74 crystals, 83 quadrupole couplings of various elements lay typically 10% from the measured ones, and within 25% four times in five, though small ones can be far off."}, "notes": ["The gradients are for atoms at rest. Vzz is the tensor's principal value of largest size. A coupling is the size of eQVzz/h, for the isotope's tabulated quadrupole moment Q (Stone, IAEA, INDC(NDS)-0833, 2021). A site's number counts its element's sites in the structure's order."], "caution": "Some of these results are doubtful; see the notes after them.", "structure": {"cell": {"a": 4.012, "b": 13.251, "c": 20.619}, "sites": [["Y", "4a", 0, 0, 0], ["Y", "4c", 0, 0.1699, 0.25], ["Y", "8f", 0, 0.2729, 0.5915], ["Y", "8f", 0, 0.446, 0.167], ["Zn", "4c", 0, 0.8344, 0.25], ["Se", "8f", 0, 0.0851, 0.1244], ["Se", "8f", 0, 0.3592, 0.0389]], "relaxed_in": "r²SCAN+rVV10", "starting_structure": "a calculated one from the Alexandria database"}, "values": {"sites": {"Y1": {"Vzz_1e21_V_per_m2": -2.4, "asymmetry": 0.14}, "Y2": {"Vzz_1e21_V_per_m2": 1.82, "asymmetry": 0.81}, "Y3": {"Vzz_1e21_V_per_m2": 0.19, "asymmetry": 0.19}, "Y4": {"Vzz_1e21_V_per_m2": -3.68, "asymmetry": 0.16}, "Zn": {"Vzz_1e21_V_per_m2": -0.93, "asymmetry": 0.71, "Vzz_axis": "along c", "isotope": "67Zn", "quadrupole_coupling_size_MHz": 2.74, "highest_NQR_line_MHz": 0.76}, "Se1": {"Vzz_1e21_V_per_m2": -2.1, "asymmetry": 0.04}, "Se2": {"Vzz_1e21_V_per_m2": 1.14, "asymmetry": 0.63}}}, "ground_state": {"method": "r²SCAN+rVV10", "program": "dft", "energy_above_hull_meV_per_atom": 24, "magnetic_order": "none"}, "notes_on_the_results": {"notes": ["At Y1, Y2, Y3, Y4, Se1 and Se2, a coarser mesh of k-points may change the gradient by up to a quarter, or by 0.04 × 10²¹ V/m² where it is small.", "Where the asymmetry is near 1, Vzz's sign and axis say little."]}, "run_times": {"this_property": ["r²SCAN+rVV10 single point with electric field gradients, 2 runs (22 atoms): 33 s (160 k-points) and 57 s (384 k-points) on 16 vCPUs (AMD EPYC)."]}}